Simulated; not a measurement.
{"formula": "BaFe2Se3", "space_group": "Pnma", "property": "relaxed structure and ground state", "method": {"name": "optB88-vdW", "program": "VASP 6.6.1", "in_general": "The crystal is relaxed with density functional theory in VASP, a plane-wave PAW code, using optB88-vdW, a nonlocal van der Waals functional, with spin. DFT starts from a learned potential's guess (PET-MAD or PET-OMat) where that lies near the starting structure, and from the starting structure too where the guess goes far. A few collinear magnetic orders are tried wherever a moment survives, and the relaxation keeps the starting symmetry unless such an order lowers it. All this is at 0 K, for perfectly ordered crystals, without zero-point energy, spin–orbit coupling or a Hubbard U. VASP gives the energies, forces and stresses, and our own optimiser moves the atoms and the cell, with the stress corrected for the finite cutoff.", "caveats": ["This functional's exchange is a GGA's, which makes a magnetic insulator's gap far too narrow, or closes it. In our test rev-vdW-DF2 gave NiCl₂ 1.0 eV, where HSE06 gave 4.2.", "The ground state's runs didn't search the filling of the open d or f shell, so a state of lower energy, perhaps with a gap, may have been missed."]}, "notes": ["This functional's exchange is a GGA's, which makes a magnetic insulator's gap far too narrow, or closes it. In our test rev-vdW-DF2 gave NiCl₂ 1.0 eV, where HSE06 gave 4.2."], "structure": {"cell": {"a": 11.745, "b": 5.383, "c": 9.12}, "sites": [["Ba", "4c", 0.1838, 0.25, 0.0265], ["Fe", "8d", 0.008, 0.0015, 0.3497], ["Se", "4c", 0.1176, 0.25, 0.5118], ["Se", "4c", 0.3517, 0.25, 0.7358], ["Se", "4c", 0.3988, 0.25, 0.3152]], "relaxed_in": "optB88-vdW", "starting_structure": "a measured one from the Crystallography Open Database", "before_relaxation": {"space_group": "Pnma", "cell": {"a": 12, "b": 5.471, "c": 9.216}, "sites": [["Ba", "4c", 0.1841, 0.25, 0.0106], ["Fe", "8d", 0.0053, 0.0007, 0.3546], ["Se", "4c", 0.1273, 0.25, 0.5071], ["Se", "4c", 0.3569, 0.25, 0.7305], ["Se", "4c", 0.3981, 0.25, 0.3174]]}}, "values": {"volume_Å3_per_atom": 24.02, "density_g_per_cm3": 5.6, "formation_energy_eV_per_atom": -0.9, "band_gap_eV": 0.07, "least_direct_gap_eV": 0.07, "magnetic_order": "antiferromagnetic", "net_spin_moment_μB_per_formula_unit": 0.0, "largest_atomic_spin_moment_μB": 2.37}, "measured": ["Measured at 300 K: a = 12.000 Å, b = 5.471 Å and c = 9.216 Å (Caron et al., Physical Review B, 2011; COD 1504313). The relaxed volume is 4.7% smaller. In the measured cell, the relaxed fractional coordinates put every atom within 0.15 Å of its measured place. One Ba atom's 2 nearest Fe in the measured crystal lie at a mean of 4.06 Å, and in the relaxed one the same atoms lie at a mean of 3.84 Å. Either the calculation or the measurement may be at fault, since published coordinates are often much less sure than the cell."], "notes_on_the_results": {"notes": ["Relaxed BaFe₂Se₃: space group Pnma, 24 atoms in the primitive cell, 24.02 Å³ per atom, 5.60 g/cm³", "Neighbours: Ba has 9 Se at 3.30 to 3.65 Å. Fe has 4 Se (3 at 2.37 and 1 at 2.39 Å) and 3 Fe (1 at 2.67, 1 at 2.71 and 1 at 2.75 Å) [FeSe₄ tetrahedron, angles 103 to 115°]. Se1 has 4 Fe at 2.37 Å and 2 Ba at 3.56 Å. Se2 has 2 Fe at 2.37 Å (70° apart) and 3 Ba (1 at 3.30 and 2 at 3.33 Å). Se3 has 2 Fe at 2.39 Å (68° apart) and 4 Ba (2 at 3.45 and 2 at 3.65 Å). The shortest Ba–Fe distance is 3.84 Å.", "Formation energy: −0.900 eV per atom, from bcc Ba (space group Im-3m), ferromagnetic bcc Fe (space group Im-3m) and trigonal Se (space group P3_121).", "Magnetism: antiferromagnetic, with no net moment. Spins are opposed in all of the Fe–Fe pairs at 2.67 Å and in all at 2.71 Å. The moments within atomic spheres, whose radii are about 0.4 of each atom's shortest bond and so grow with it, are Fe ±2.37 μB.", "This is the lowest state found from 37 collinear starts. On one structure close to the final one, rougher runs with fewer k-points give the states these energies in meV per Fe, by the share of Fe–Fe pairs that are opposed: this order (all at 2.67 Å, all at 2.71 Å, none at 2.75 Å and half at 6.15 Å), −211; all at 2.67 Å, all at 2.71 Å, none at 2.75 Å and none at 6.15 Å, −206; all at 2.67 Å, all at 2.71 Å, none at 2.75 Å and all at 6.15 Å, −204; none at 2.67 Å, none at 2.71 Å, all at 2.75 Å and all at 6.15 Å, −173; parallel, 0. With each relaxed and with the full k-points, this state lies 142 meV per Fe below parallel spins. The list leaves out further states, from −140 up.", "Band gap (optB88-vdW): 0.07 eV, direct. That is in the zone of the magnetic cell, which is twice as large as the crystal's primitive cell and folds its bands."]}, "run_times": {"this_calculation": ["VASP, optB88-vdW single point, 45 runs: from 2.8 min (24 atoms, 8 k-points, spin-polarised, light settings) to 68 min (48 atoms, 48 k-points, spin-polarised) on 32 vCPUs, summing to 9.3 h.", "The learned potential PET-OMat, finite-difference Hessian to precondition DFT's relaxation, 6 runs (24 atoms): 9 to 14 s each on 4 vCPUs, summing to 64 s.", "VASP, optB88-vdW relaxation, 6 runs (24 atoms): from 11 min (54 k-points, 3 steps) to 1.9 h (40 k-points, spin-polarised, 10 steps) on 32 vCPUs, summing to 6.6 h.", "VASP, optB88-vdW single point with band energies (48 atoms, 48 k-points, bands at 79 k-points, spin-polarised): 6.2 h on 32 vCPUs (AMD EPYC).", "Together these used 708 vCPU-hours."]}}